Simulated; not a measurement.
{"formula": "DyRe2", "space_group": "P6_3/mmc", "property": "optical response and colour of a metal", "method": {"name": "r²SCAN", "program": "our DFT code", "known_error": "In our tests on 21 metals, its reflectance near 633 nm missed the measured one by 4 percentage points in the median, but by 19 to 28 in copper, TiN and AuAl₂, and in an earlier test by 38 in VN."}, "notes": ["The spectrum is that of independent particles, without local fields or spin–orbit coupling. The free electrons' damping isn't calculated, but taken as 0.1 eV. The transitions between bands are smeared by 0.1 eV, and their lifetimes, which would smooth peaks and dips, are left out.", "A reflectance is a flat surface's at normal incidence, and the colour is that of its mirror reflection in daylight. They and ε are means over polarisations. The film is free-standing and has that mean ε, and the sunlight is AM1.5G. The sphere is far smaller than the wavelength, and a value for a range is a mean over photon energy.", "The 4f electrons of Dy are held in the core, so every transition from or to them is missing.", "The lowest plasmon is taken as the first energy at which ε₁ rises through zero with an ε₂ under 2, or under 5 if that zero is sharp. The strongest peak of energy loss can lie far higher. Over 8 eV ε₁ often grazes zero, so the plasmon can be many eV wide, and another zero could have counted. Its energy hasn't been tested against measurement.", "The remaining notes are on the crystal's structure and ground state.", "Dy is calculated as trivalent, with its 4f electrons held in the core, so their moment and levels are left out. Its PAW file is pslibrary's, regenerated with an added f projector that was set by agreement with VASP.", "The ground state's values with spin–orbit coupling are our DFT code's without it, plus the changes that VASP finds in r²SCAN, since our DFT code can't add it with our PAW files that hold 4f electrons in the core."], "values": {"unscreened_plasma_energy_of_free_electrons_eV": 4.02, "least_unscreened_plasma_energy_over_polarisations_eV": 3.86, "polarisation_of_plasmon_and_onset": "along c", "lowest_plasmon_eV": 17.1, "interband_onset_eV": null, "reflectance_percent": {"450 nm": 55, "550 nm": 60, "633 nm": 65, "650 nm": 66}, "permittivity_at_633_nm": {"ε1": -7.6, "ε2": 28}, "interband_ε2": {"0.5 eV": 73, "0.75 eV": 74, "1 eV": 51, "1.25 eV": 49, "1.5 eV": 39, "2 eV": 27, "3 eV": 18, "5 eV": 11}, "plasmonic_quality_−ε1/ε2_at_633_nm": 0.27, "colour_CIELAB": {"L*": 82, "a*": 1, "b*": 5, "C*": 5}, "sunlight_absorbed_by_an_opaque_piece_percent": 36, "daylight_through_a_10_nm_film_percent": 18, "width_of_hyperbolic_range_eV": 0.0, "absorption_of_a_small_sphere_in_water_um2_per_um3": {"400 to 700 nm": 13, "700 to 1350 nm": 3.3}, "mean_interband_ε2_from_800_to_2500_nm": 57}, "structure": {"cell": {"a": 5.394, "c": 8.793}, "sites": [["Dy", "4f", "1/3", "2/3", 0.0617], ["Re", "2a", 0, 0, 0], ["Re", "6h", 0.8293, 0.6586, 0.25]], "relaxed_in": "r²SCAN", "starting_structure": "a calculated one from the Materials Project"}, "ground_state": {"method": "r²SCAN", "program": "our DFT code", "energy_above_hull_meV_per_atom": 0, "magnetic_order_without_4f_moments": "none"}, "notes_on_the_results": {"notes": ["The free electrons' plasma energy is 4.02 eV (3.9 across c and 4.3 along c). The plasmon is given for light polarised along c, where the crystal conducts best. That polarisation's ε₁ first rises through zero at 0.89 eV, but with an ε₂ of 58 that is too damped to count as a plasmon. The lowest zero that is sharp, or has little loss, is the plasmon at 17.10 eV.", "For light polarised along c, the ε₂ of the transitions between bands is already over 1 at 0.3 eV, the lowest energy that is looked at, so no onset is given. A clear window, in which it stays under 1 just above the plasmon, is looked for only where the plasmon lies under 5 eV.", "At 633 nm, depending on the polarisation, it reflects 63% across c and 68% along c, a contrast of 5 points.", "The absorption of a small sphere of it in water has no strong, clear peak between 0.5 and 5 eV, but rises to 48 μm² per μm³ by 5 eV. The sphere's plasmon needs ε₁ near −3.5 and a small ε₂.", "From 3.96 eV to 4.48 eV, ε₁ is negative for one polarisation and positive for another, and that is the widest of several such stretches. But to count as hyperbolic it has to be larger in size than ε₂ in both, and no such range is 0.05 eV wide. Within that stretch it comes nearest at 4.12 eV, where ε is −2.6 + 12i across c and 1.2 + 11i along c."]}, "run_times": {"this_property": ["Our DFT code, r²SCAN single point with independent-particle optics (12 atoms, 320 k-points, 125 empty bands): 21 min on 4 vCPUs (AMD EPYC)."]}}